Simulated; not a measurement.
{"formula": "Ga12Al6Ge", "space_group": "R-3", "property": "plasma frequency and Fermi velocity", "method": {"name": "r²SCAN", "program": "The DFT code and BoltzTraP2 26.3.1", "known_error": "In our tests on 28 metals, its plasma frequencies missed the measured ones by 13% in the median and were mostly too high, most of all in the magnets Fe and FeSn, at 1.7 and 2.6 times the measured."}, "notes": ["BoltzTraP2 interpolated the bands from 5782 irreducible k-points. The sums over the Fermi surface are at 300 K, without spin–orbit coupling. The plasma frequency is Drude's, unscreened. All electrons are taken to have one mean free path λ, which isn't calculated. Correlations that make electrons heavier are left out."], "values": {"plasma_frequency_eV": 6.32, "rms_fermi_velocity_1e5_m_per_s": 8.73, "resistivity_times_mean_free_path_1e-16_ohm_m2": 11.4, "lowest_plasma_frequency_eV": 6.3, "highest_plasma_frequency_eV": 6.37, "resistivity_times_mean_free_path_along_best_axis_1e-16_ohm_m2": 11.2, "resistivity_times_mean_free_path_along_worst_axis_1e-16_ohm_m2": 11.4}, "structure": {"cell": {"a": 10.802, "c": 10.605}, "sites": [["Ga", "18f", 0.0499, 0.2588, 0.9298], ["Ga", "18f", 0.0549, 0.2558, 0.4404], ["Al", "18f", 0.0336, 0.1676, 0.6946], ["Ge", "3a", 0, 0, 0]], "relaxed_in": "r²SCAN", "starting_structure": "a calculated one from the Alexandria database"}, "ground_state": {"method": "r²SCAN", "program": "dft", "energy_above_hull_meV_per_atom": 122, "magnetic_order": "none"}, "notes_on_the_results": {"notes": ["The plasma frequency is 6.30 eV in the ab plane and 6.37 along c, with a root mean square of 6.32. On their own k-mesh, these sums have 0.38 states per eV and atom at the Fermi level.", "The resistivity times λ is 11.4 × 10⁻¹⁶ Ω m² in the ab plane and 11.2 along c, with a harmonic mean of 11.4."]}, "run_times": {"this_property": ["r²SCAN single point with band energies, 15 runs (19 atoms, 162 k-points): from 14 s (bands at 46 k-points) to 2.2 min (bands at 1,237 k-points) on 16 vCPUs, summing to 19 min.", "BoltzTraP2, band interpolation and Boltzmann transport, 5 runs (19 atoms): from 7 s (10 bands, 46 irreducible k-points) to 38 s (11 bands, 2,474 irreducible k-points) on 4 vCPUs, summing to 78 s.", "BoltzTraP2, band interpolation and Boltzmann transport (19 atoms, 11 bands, 5,782 irreducible k-points): 2.2 min on 32 vCPUs (AMD EPYC).", "Together these used 6.3 vCPU-hours."]}}